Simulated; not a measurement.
{"formula": "C16H11N5O7", "space_group": "P-1", "property": "Bader charges", "method": {"name": "r²SCAN+rVV10, with Bader's analysis of the density", "program": "our DFT code", "known_error": "In our tests on over 100 crystals, our DFT code's and VASP's mean charges of an element differed by 0.01 e in the median, and by about 0.3 e at most, in perchlorates, where our DFT code's match a calculation with all the electrons."}, "notes": ["Sites are numbered by element in the order of the structure's list, and are given only where an element's atoms differ by 0.05 e or more.", "A Bader charge is not an oxidation state: in a salt it's usually smaller, and in an alloy it also counts how the atoms share the space.", "Our own script averages the atoms' charges, and gives any maximum of the density on a bond between two like atoms of a non-metal or metalloid to those atoms.", "The remaining notes are on the crystal's structure and ground state.", "In a crystal of molecules, the gap in r²SCAN+rVV10 was typically 35 to 45% narrower than by G₀W₀ in our tests."], "values": {"mean_charges_e": {"C": 0.25, "H": 0.17, "O": -0.6, "N": -0.33}, "charges_of_unlike_sites_e": {"C1": 0.24, "C2": 1.06, "C3": 0.26, "C4": 0.05, "C5": 0.04, "C6": 0.32, "C7": -0.02, "C8": -0.04, "C9": 0.02, "C10": 0.0, "C11": -0.01, "C12": 0.56, "C13": 0.47, "C14": 0.03, "C15": 0.58, "C16": 0.48, "H1": 0.17, "H2": 0.1, "H3": 0.14, "H4": 0.16, "H5": 0.14, "H6": 0.18, "H7": 0.11, "H8": 0.1, "H9": 0.07, "H10": 0.52, "H11": 0.18, "O1": -0.49, "O2": -0.51, "O3": -0.48, "O4": -1.2, "O5": -0.5, "O6": -0.52, "O7": -0.52, "N1": 0.32, "N2": 0.36, "N3": 0.28, "N4": -1.29, "N5": -1.34}, "mean_basin_volumes_Å3": {"C": 9.7, "H": 5.2, "O": 15.8, "N": 9.7}}, "structure": {"cell": {"a": 7.314, "b": 9.204, "c": 12.293, "alpha": 71.44, "beta": 75.97, "gamma": 75.9}, "sites": [["C", "2i", 0.0202, 0.2967, 0.4055], ["C", "2i", 0.0481, 0.2475, 0.2997], ["C", "2i", 0.0697, 0.8679, 0.6844], ["C", "2i", 0.0981, 0.7579, 0.4924], ["C", "2i", 0.1936, 0.9205, 0.5827], ["C", "2i", 0.2091, 0.8647, 0.4878], ["C", "2i", 0.2255, 0.303, 0.8589], ["C", "2i", 0.2344, 0.3963, 0.9262], ["C", "2i", 0.2538, 0.6296, 0.0483], ["C", "2i", 0.2558, 0.7524, 0.0902], ["C", "2i", 0.3071, 0.3397, 0.7415], ["C", "2i", 0.325, 0.5245, 0.8711], ["C", "2i", 0.332, 0.6359, 0.9325], ["C", "2i", 0.3375, 0.8791, 0.0173], ["C", "2i", 0.399, 0.4679, 0.6955], ["C", "2i", 0.4222, 0.8778, 0.9046], ["H", "2i", 0.107, 0.7183, 0.4169], ["H", "2i", 0.154, 0.2035, 0.8976], ["H", "2i", 0.1733, 0.3684, 0.0184], ["H", "2i", 0.1915, 0.5304, 0.1054], ["H", "2i", 0.1923, 0.7501, 0.1796], ["H", "2i", 0.2761, 1.0064, 0.5765], ["H", "2i", 0.2984, 0.2714, 0.6864], ["H", "2i", 0.3338, 0.9776, 0.048], ["H", "2i", 0.4687, 0.4986, 0.6047], ["H", "2i", 0.4817, 0.7546, 0.7836], ["H", "2i", 0.4936, 0.9682, 0.8414], ["O", "2i", 0.0175, 0.1261, 0.1238], ["O", "2i", 0.1059, 0.0655, 0.7494], ["O", "2i", 0.1425, 0.5211, 0.3171], ["O", "2i", 0.168, 0.291, 0.2121], ["O", "2i", 0.1992, 0.3895, 0.49], ["O", "2i", 0.3226, 0.8878, 0.2936], ["O", "2i", 0.4242, 0.0229, 0.3755], ["N", "2i", 0.051, 0.9398, 0.7759], ["N", "2i", 0.1289, 0.4098, 0.4037], ["N", "2i", 0.3266, 0.9279, 0.3799], ["N", "2i", 0.4073, 0.5593, 0.7581], ["N", "2i", 0.4173, 0.7579, 0.8668]], "relaxed_in": "r²SCAN+rVV10", "starting_structure": "a measured one from the Crystallography Open Database"}, "ground_state": {"method": "r²SCAN+rVV10", "program": "our DFT code", "energy_above_hull_meV_per_atom": 471, "magnetic_order": "none"}, "run_times": {"this_property": ["Our DFT code, r²SCAN+rVV10 single point with Bader charges (78 atoms, 60 k-points): 83 s on 16 vCPUs (Intel Xeon)."]}}